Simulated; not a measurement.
{"formula": "InGeSe", "space_group": "R-3m", "property": "point defect", "of": {"defect": "I on Se's site"}, "method": {"name": "HSE06 supercell at one k-point, with the atoms held where r²SCAN+rVV10 left them after a search in PBEsol, and corrected for its size", "program": "VASP 6.6.1, with our DFT code for the band gap and the permittivities, and pydefect 0.10.1 for the correction", "known_error": "Twenty donors' levels were 0.13 eV from measured ones on average, but the eight deeper than 0.1 eV were 0.3 off and the worst 1.2."}, "notes": ["Charges from +1 to −1 were calculated, in a supercell of 48 atoms whose images lie 10.6 Å apart. There, at one mean-value k-point, away from Γ, VASP relaxed twelve defect structures with PBEsol, and then, with r²SCAN+rVV10, the best at each charge that the defect held. A relaxation stops, often at its first step in the second functional, once it is predicted to gain under 4 meV more in the first or 8 meV in the second, and that gain is counted. One that runs out of steps may have up to 50 meV left. The size correction (after Kumagai and Oba) uses a static permittivity of 8.6 to 12.0 by axis, from our DFT code's perturbation theory with r²SCAN. That functional gives this crystal a direct gap of only 0.43 eV, so the permittivity is a rough one, from a coarse k-mesh that avoids the points of high symmetry.", "Only the nearest neighbours are listed, so longer bonds may be left out.", "A shallow level's depth isn't the hybrid's own, since the model takes its mass and permittivity from the study in r²SCAN."], "caution": "Some of these results are doubtful; see the notes after them.", "values": {"host_band_gap_eV": 0.75, "stable_charges": [1, 0], "transition_levels": [{"charges": "+1/0", "above_valence_band_eV": 0.74, "below_conduction_band_eV": 0.01, "kind": "shallow donor"}]}, "structure": {"cell": {"a": 4.016, "c": 35.146}, "sites": [["In", "6c", 0, 0, 0.2529], ["Ge", "6c", 0, 0, 0.1784], ["Se", "6c", 0, 0, 0.3779]], "relaxed_in": "r²SCAN+rVV10", "starting_structure": "a calculated one from the Alexandria database"}, "ground_state": {"method": "r²SCAN+rVV10", "program": "our DFT code", "energy_above_hull_meV_per_atom": 6, "magnetic_order": "none"}, "notes_on_the_results": {"notes": ["VASP then ran HSE06 on two of the defect's structures and on the perfect cell, with the atoms held. Those are the states that were stable in r²SCAN or might become so, and the hybrid hasn't tested any other charge. The valence-band top is the perfect cell's highest level, moved by r²SCAN's step from its k-point to the true top, and the gap of 0.7 eV is HSE06's by our DFT code.", "As the Fermi level rises through the gap, the defect's charge goes from +1 to 0. (+1/0) is shallow: no deeper state of its electron was found, and a hydrogen-like model with a calculated band mass of 0.086 free-electron masses binds it by roughly 0.01 eV. No negative state was found to be stable in the gap.", "Counting from the valence-band top, the study from r²SCAN+rVV10's energies, in the same gap, has (+1/0) shallow, about 0.01 eV from the conduction-band bottom by a hydrogen-like model.", "At a charge of +1, it has 3 In at 2.94 Å, where Se had 3 In at 2.64 Å.", "In HSE06 some of the charge is in a band at a charge of 0, so that state is left out.", "These further numbers aren't settled. A state at a charge of 0 isn't counted, since some of the charge is in a band. If it is counted, then by HSE06's own states, at +1 and 0, (+1/0) lies 0.57 eV inside the conduction band. The energy of so spread an electron depends on the cell. At its one k-point, the perfect crystal's lowest empty level lies 0.87 eV above the conduction-band bottom, and the electron gains up to 0.10 eV by exchange with itself.", "The remaining notes are on the crystal's structure and ground state.", "In r²SCAN+rVV10, a gap as narrow as this crystal's is often half the real one, or less."]}, "run_times": {"this_property": ["Our DFT code, r²SCAN single point, 2 runs (6 atoms): 4 s (100 k-points) and 13 s (338 k-points) on 4 vCPUs.", "Our DFT code, r²SCAN single point with band energies, 3 runs (6 atoms): from 6 s (98 k-points, bands at 4 k-points) to 8 s (169 k-points, bands at 88 k-points) on 4 vCPUs, summing to 21 s.", "Our DFT code, HSE06 single point (6 atoms, 98 k-points): 21 s on 16 vCPUs (AMD EPYC).", "Our DFT code, r²SCAN DFPT permittivity and Born charges with their ground state (6 atoms, 64 k-points): 5.1 min on 4 vCPUs (AMD EPYC).", "Our DFT code, r²SCAN DFPT Γ-point phonons with their ground state (6 atoms, 64 k-points): 9.5 min on 4 vCPUs (AMD EPYC).", "pydefect, finite-size charge corrections, 13 runs: 2 to 4 s each on 4 vCPUs (Intel Xeon), summing to 30 s.", "Its runs, timed or not, include those on the perfect crystal, and the semilocal search for the defect's structures."]}}